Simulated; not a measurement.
{"material": "amorphous SiO₂/largely crystalline HfO₂ with an oxide layer of 75% V and 25% Be", "family": "dipole layers between amorphous silica and largely crystalline hafnia", "design": {"dopant": "Be", "codopant": "V", "share": 75}, "added_cations_1e14_per_cm2": {"Be": 1.81, "V": 5.44}, "method": "Learned potentials made this structure. NEP89 quenched the two films, and PET-MAD relaxed them, and then, with every mass set to 25 u, melted the middle of the stack at 5000 K, held it at 3200 K for 4.5 ps, cooled it to 1400 K in 9 ps and then to 100 K, and relaxed it. r²SCAN at 500 eV (PAW, Γ point, dipole correction) then relaxed it for up to 12 steps, towards 0.12 eV/Å. Atoms tagged 0 stayed where the potentials put them, and those tagged 2 moved as one body. The undoped stacks' and crystalline oxides' values were calculated beforehand in the DFT code, with the same PAW files. A threshold shift is the vacuum step of a blank, which is the same stack with a layer of HfO₂, less this stack's.", "check_against_measurements": "This method missed its check: for six elements, differences between mean shifts were 0.32 V off, where 0.25 was allowed and predicting no change gives 0.44. That supports a large change's direction, and not its size. The other quantities are unchecked. No measured shift was compared for Be. No measured shift was compared for V.", "limits": "There is no silicon channel, gate metal or fixed charge, and the layer was put at the interface by hand. The potentials have no explicit long-range electrostatics. PET-MAD's energies favour large dipoles more than r²SCAN's do, so it probably exaggerates differences between layers. The slab's free faces can set its gap. The melt's height is fixed by an assumed volume for each oxide, which the added thickness mostly repeats.", "note": "This is one small glass. Its step scatters from glass to glass by 0.6 to 1.2 V, depending on the layer, so only the mean of many is a prediction. A state's shares are as the DFT code divides it among the atoms, and another division would give other shares.", "zero_of_the_shifts": "The blank only adds HfO₂ to HfO₂, which should shift nothing, yet its vacuum step lies 0.26 ± 0.05 V from that of the stack with no layer, for an unknown cause. So the zero of these shifts is unsure by about that much, and those from the blank were mostly more negative than the measured ones.", "threshold_shift_of_all_cells_V": {"mean": 0.0, "standard_error": 0.072, "cells": 127, "mean_from_the_stack_with_no_layer": 0.265}, "r2SCAN": {"vacuum_step_hafnia_less_silica_eV": -1.199, "slab_gap_eV": 1.685, "highest_filled_state_shares": {"Si": 0.0, "O": 0.94, "Hf": 0.05, "V": 0.0, "Be": 0.0}, "lowest_empty_state_shares": {"Si": 0.01, "O": 0.26, "Hf": 0.01, "V": 0.72, "Be": 0.0}, "threshold_shift_V": -0.776, "largest_force_left_eV_per_angstrom": 0.62, "dopants": {"Be": {"effective_coordination_number": 2.82, "oxygen_bond_angstrom": 1.56, "share_of_its_oxygens_on_Si": 0.33, "share_of_its_oxygens_on_Hf": 0.67}, "V": {"effective_coordination_number": 4.16, "oxygen_bond_angstrom": 1.757, "share_of_its_oxygens_on_Si": 0.08, "share_of_its_oxygens_on_Hf": 0.79}}, "Si_O_Si_bridges": 45, "oxygens_on_one_Si": 6, "O_O_bonds": 0}, "structure_from_the_learned_potentials": {"cell_angstrom": [10.5, 10.5, 30.0], "elements": "Si Si O O O Si O Si Si O O Si O O Si O O O O O O Si O O Si Si Si Si O O O Si O O O O Si O Si O O O O O Si O O O Si O O Si O Si O O Si O O O Si O Si O O O O O Si O Si O O O O Hf O Hf O Hf O O Hf O Hf Hf O O Hf O O O Hf O Hf O Hf O O O Hf O Hf O Hf Hf O Hf O O O O O O O O O O O O Hf O O O O Hf Hf O O Hf O O O Hf Hf Hf O Hf O O Hf O O O O V O O O O O V O V O O V Be O V Be O O O O V O O O", "tags": "0110110001000111101101101011110110011101111111001001001110100000110001002121111122221222211212122111112211122121112121212212121212222122211122111111111111111111111111111", "positions_angstrom": [[5.265, 9.789, 6.531], [7.479, 5.804, 9.537], [2.503, 3.094, 14.498], [4.364, 3.748, 6.936], [8.539, 5.206, 10.613], [2.95, 4.579, 13.866], [2.082, 4.79, 7.586], [4.171, 7.804, 8.544], [0.012, 1.104, 7.258], [3.763, 9.707, 12.173], [4.382, 6.175, 8.264], [0.307, 8.926, 6.266], [2.952, 1.602, 7.741], [0.184, 0.076, 14.902], [9.384, 8.043, 11.755], [7.992, 3.363, 12.844], [6.58, 5.543, 12.867], [5.263, 8.869, 7.909], [10.166, 3.246, 11.403], [10.07, 9.297, 12.513], [6.665, 4.502, 9.057], [3.767, 8.161, 11.746], [1.813, 2.936, 9.457], [0.81, 10.486, 6.37], [0.062, 0.128, 13.282], [8.231, 9.89, 6.503], [1.158, 6.867, 13.218], [6.546, 6.914, 12.025], [3.773, 4.353, 12.493], [1.531, 0.564, 12.691], [0.596, 0.721, 8.756], [6.947, 4.206, 13.716], [10.294, 3.407, 14.042], [3.448, 6.298, 5.895], [4.139, 8.991, 5.605], [7.872, 7.812, 12.324], [2.934, 0.539, 11.897], [8.132, 2.704, 9.808], [2.056, 1.378, 9.074], [2.42, 7.535, 12.418], [9.337, 8.205, 10.126], [1.679, 8.796, 16.718], [6.505, 6.764, 10.39], [5.61, 3.209, 13.803], [9.324, 3.85, 10.189], [3.891, 1.744, 12.376], [1.498, 8.148, 5.475], [10.365, 4.466, 9.063], [9.498, 2.818, 12.83], [6.758, 9.815, 5.845], [2.825, 8.132, 7.686], [6.512, 3.073, 9.744], [8.307, 6.558, 8.356], [2.994, 7.885, 6.078], [3.853, 8.016, 10.118], [2.74, 0.597, 10.283], [4.78, 3.07, 12.399], [8.932, 0.849, 6.895], [10.372, 6.834, 12.232], [9.318, 9.075, 5.577], [3.603, 5.219, 7.156], [0.397, 2.699, 7.148], [4.455, 2.186, 7.543], [5.073, 0.924, 6.706], [5.836, 3.148, 11.204], [1.599, 5.339, 13.51], [5.297, 2.321, 8.942], [10.45, 8.149, 7.685], [1.056, 3.74, 8.256], [5.124, 7.572, 12.383], [9.045, 8.014, 8.514], [8.076, 9.159, 7.936], [2.146, 5.688, 24.465], [3.135, 3.641, 17.199], [9.142, 5.688, 24.462], [7.618, 5.427, 16.927], [1.721, 5.839, 16.662], [3.95, 6.282, 20.515], [8.818, 3.787, 17.397], [7.658, 0.422, 20.392], [9.135, 2.878, 24.521], [2.141, 0.437, 24.471], [0.393, 1.729, 24.099], [0.397, 0.476, 22.515], [0.502, 5.813, 20.343], [9.148, 9.567, 23.002], [9.147, 0.439, 24.473], [0.392, 3.202, 22.713], [3.894, 6.978, 24.097], [0.691, 4.134, 18.878], [5.312, 7.574, 20.032], [5.643, 8.127, 24.524], [7.518, 5.615, 20.354], [5.639, 0.437, 24.458], [0.48, 10.381, 16.868], [7.402, 0.47, 22.515], [2.145, 4.315, 22.994], [0.317, 9.696, 18.896], [5.641, 4.896, 20.924], [0.728, 3.003, 16.375], [3.61, 2.044, 15.952], [7.922, 6.688, 18.586], [9.139, 4.313, 22.995], [7.38, 5.724, 22.515], [9.378, 8.243, 19.182], [2.669, 3.506, 19.199], [10.223, 1.442, 18.156], [5.637, 4.317, 22.998], [2.146, 2.88, 24.522], [9.065, 4.508, 20.827], [2.144, 8.13, 24.523], [4.329, 0.292, 15.557], [2.003, 1.738, 19.962], [7.288, 7.502, 15.958], [7.398, 8.448, 22.712], [4.457, 2.405, 19.523], [5.639, 5.685, 24.476], [9.173, 9.61, 20.867], [3.882, 0.468, 22.51], [6.726, 4.341, 18.634], [5.645, 9.559, 22.994], [5.636, 2.878, 24.522], [2.077, 6.991, 20.535], [3.895, 8.444, 22.704], [5.43, 2.506, 16.893], [3.889, 1.728, 24.091], [3.585, 9.472, 16.832], [3.891, 3.192, 22.696], [3.73, 5.28, 15.107], [7.393, 6.977, 24.099], [0.397, 8.448, 22.702], [0.398, 5.725, 22.51], [7.386, 3.198, 22.703], [0.334, 0.579, 20.345], [0.397, 6.981, 24.093], [2.146, 9.566, 22.996], [3.898, 5.721, 22.513], [3.646, 0.518, 20.397], [2.359, 0.811, 17.003], [2.112, 9.918, 20.95], [7.389, 1.731, 24.093], [9.149, 8.128, 24.525], [5.631, 10.113, 20.715], [0.265, 6.92, 18.427], [5.562, 5.737, 16.733], [5.514, 7.447, 16.225], [7.45, 4.573, 15.164], [7.615, 10.427, 16.069], [4.596, 8.161, 15.085], [7.786, 9.569, 18.723], [2.218, 4.47, 20.894], [7.641, 9.127, 16.936], [9.449, 1.209, 12.871], [10.284, 3.117, 17.736], [9.16, 1.637, 20.577], [0.774, 7.429, 14.723], [5.879, 2.824, 18.477], [5.23, 8.997, 19.53], [9.325, 6.977, 20.693], [0.362, 7.096, 16.497], [0.938, 3.2, 14.881], [5.748, 8.832, 17.354], [9.564, 6.137, 16.247], [3.661, 5.295, 18.785], [9.489, 8.698, 16.915], [3.39, 5.583, 16.887], [6.938, 1.631, 18.908], [3.728, 7.274, 17.191], [3.993, 9.812, 18.828]]}, "structure_after_r2SCAN": {"cell_angstrom": [10.5, 10.5, 30.0], "elements": "Si Si O O O Si O Si Si O O Si O O Si O O O O O O Si O O Si Si Si Si O O O Si O O O O Si O Si O O O O O Si O O O Si O O Si O Si O O Si O O O Si O Si O O O O O Si O Si O O O O Hf O Hf O Hf O O Hf O Hf Hf O O Hf O O O Hf O Hf O Hf O O O Hf O Hf O Hf Hf O Hf O O O O O O O O O O O O Hf O O O O Hf Hf O O Hf O O O Hf Hf Hf O Hf O O Hf O O O O V O O O O O V O V O O V Be O V Be O O O O V O O O", "tags": "0110110001000111101101101011110110011101111111001001001110100000110001002121111122221222211212122111112211122121112121212212121212222122211122111111111111111111111111111", "positions_angstrom": [[5.265, 9.789, 6.531], [7.504, 5.786, 9.531], [2.814, 3.285, 14.373], [4.364, 3.748, 6.936], [8.547, 5.163, 10.61], [3.205, 4.77, 13.748], [2.082, 4.79, 7.586], [4.171, 7.804, 8.544], [0.012, 1.104, 7.258], [3.791, 9.723, 12.169], [4.382, 6.175, 8.264], [0.307, 8.926, 6.266], [2.952, 1.602, 7.741], [0.374, 0.154, 14.71], [9.502, 7.995, 11.728], [8.087, 3.292, 12.928], [6.669, 5.522, 12.824], [5.263, 8.869, 7.909], [10.162, 3.194, 11.359], [10.259, 9.223, 12.444], [6.665, 4.502, 9.057], [3.9, 8.181, 11.729], [1.807, 2.932, 9.461], [0.81, 10.486, 6.37], [0.155, 0.134, 13.122], [8.231, 9.89, 6.503], [1.306, 6.882, 13.15], [6.657, 6.915, 12.015], [3.95, 4.457, 12.338], [1.565, 0.646, 12.475], [0.596, 0.721, 8.756], [7.095, 4.245, 13.732], [10.546, 3.03, 13.94], [3.448, 6.298, 5.895], [4.139, 8.991, 5.605], [8.007, 7.763, 12.337], [3.025, 0.582, 11.822], [8.157, 2.679, 9.72], [2.056, 1.378, 9.074], [2.601, 7.417, 12.326], [9.38, 8.178, 10.113], [2.138, 9.145, 16.477], [6.575, 6.774, 10.391], [5.66, 3.284, 13.836], [9.329, 3.813, 10.157], [3.98, 1.781, 12.362], [1.498, 8.148, 5.475], [10.365, 4.466, 9.063], [9.565, 2.673, 12.779], [6.758, 9.815, 5.845], [2.825, 8.132, 7.686], [6.542, 3.053, 9.71], [8.307, 6.558, 8.356], [2.994, 7.885, 6.078], [3.944, 8.048, 10.113], [2.878, 0.62, 10.209], [4.876, 3.11, 12.357], [8.932, 0.849, 6.895], [10.502, 6.781, 12.191], [9.318, 9.075, 5.577], [3.603, 5.219, 7.156], [0.397, 2.699, 7.148], [4.455, 2.186, 7.543], [5.073, 0.924, 6.706], [5.982, 3.089, 11.219], [1.699, 5.332, 13.534], [5.297, 2.321, 8.942], [10.45, 8.149, 7.685], [1.056, 3.74, 8.256], [5.269, 7.638, 12.38], [9.045, 8.014, 8.514], [8.076, 9.159, 7.936], [2.683, 6.121, 24.263], [3.532, 3.946, 16.975], [9.679, 6.121, 24.26], [8.01, 5.836, 16.733], [2.248, 6.35, 16.59], [4.465, 6.631, 20.281], [9.159, 4.277, 17.391], [8.194, 0.865, 20.172], [9.672, 3.311, 24.319], [2.678, 0.87, 24.269], [0.93, 2.162, 23.897], [0.934, 0.909, 22.313], [1.021, 6.236, 20.145], [9.685, 10.0, 22.8], [9.684, 0.872, 24.271], [0.929, 3.635, 22.511], [4.431, 7.41, 23.895], [1.161, 4.574, 18.708], [5.807, 7.96, 19.821], [6.18, 8.56, 24.322], [8.035, 6.041, 20.158], [6.176, 0.87, 24.256], [0.949, 10.76, 16.583], [7.939, 0.903, 22.313], [2.682, 4.748, 22.792], [0.727, 10.208, 18.62], [6.17, 5.28, 20.739], [0.971, 4.22, 16.019], [4.21, 2.442, 15.691], [8.383, 7.149, 18.389], [9.676, 4.746, 22.793], [7.917, 6.157, 22.313], [9.842, 8.667, 18.986], [3.089, 3.886, 18.964], [10.766, 2.021, 17.484], [6.174, 4.75, 22.796], [2.683, 3.313, 24.32], [9.566, 4.929, 20.63], [2.681, 8.563, 24.321], [4.976, 0.686, 15.517], [2.494, 2.084, 19.661], [7.716, 7.872, 15.762], [7.935, 8.881, 22.51], [4.907, 2.835, 19.378], [6.176, 6.118, 24.274], [9.687, 10.027, 20.672], [4.419, 0.901, 22.308], [7.092, 4.896, 18.447], [6.182, 9.992, 22.792], [6.173, 3.311, 24.32], [2.617, 7.383, 20.29], [4.432, 8.877, 22.502], [5.933, 2.993, 16.79], [4.426, 2.161, 23.889], [4.026, 9.873, 16.654], [4.428, 3.625, 22.494], [4.023, 5.579, 14.873], [7.93, 7.41, 23.897], [0.934, 8.881, 22.5], [0.935, 6.158, 22.308], [7.923, 3.631, 22.501], [0.89, 0.937, 20.18], [0.934, 7.414, 23.891], [2.682, 9.999, 22.794], [4.435, 6.154, 22.311], [4.18, 0.945, 20.198], [2.797, 1.187, 16.587], [2.66, 10.322, 20.746], [7.926, 2.164, 23.891], [9.686, 8.561, 24.323], [6.159, 10.502, 20.515], [0.735, 7.341, 18.248], [5.935, 6.119, 16.385], [5.905, 7.85, 16.013], [7.709, 4.722, 15.101], [8.045, 10.727, 15.799], [4.964, 8.589, 14.905], [8.28, 10.031, 18.49], [2.754, 4.869, 20.686], [8.049, 9.483, 16.739], [9.423, 1.069, 12.668], [10.726, 3.725, 17.416], [9.756, 2.035, 20.194], [1.096, 7.65, 14.574], [6.32, 3.333, 18.37], [5.705, 9.401, 19.386], [9.842, 7.404, 20.499], [0.69, 7.556, 16.367], [1.217, 3.627, 14.598], [6.23, 9.234, 17.143], [9.969, 6.483, 16.127], [4.194, 5.614, 18.541], [9.952, 9.005, 16.717], [3.836, 5.968, 16.695], [7.418, 2.184, 18.849], [4.279, 7.696, 17.07], [4.496, 10.222, 18.639]]}, "run_times": ["melt and quench of 2 cells with the learned potential PET-MAD, 64 runs (169 atoms): 3,076 to 5,686 s each on 4 vCPUs (AMD EPYC, Intel Xeon).", "r²SCAN relaxation, 127 runs (169 atoms): 107 to 1,197 s each on 16 vCPUs (AMD EPYC, Intel Xeon).", "HSE06 single point, 4 runs (169 atoms): 589 to 665 s each on 16 vCPUs (AMD EPYC)."]}